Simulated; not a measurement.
{"formula": "Ni4GeSi3", "space_group": "P2_1/m", "property": "dilute substitutional solute", "of": {"solute": "P"}, "method": {"name": "r²SCAN supercell, relaxed in a fixed cell and corrected for its strain", "program": "dft", "known_error": "In pure non-magnetic metals, plain r²SCAN missed 22 measured heats of solution by 0.13 eV on average and up to 0.5, 32 changes of volume by 0.6 Å³ and up to 3.8, with transition metals' the worst, and 18 bindings with a vacancy by 0.07 eV and up to 0.2, and all three heats at saturation were 0.3 to 0.7 eV too high; no compound was checked."}, "notes": ["One atom of P took the place of one of Ge or Si or Ni in a supercell of 96 atoms that repeats every 10.4 Å, and the atoms were relaxed in the fixed cell. Each of eight unlike sites was calculated.", "No site between the atoms was calculated. Each relaxation kept its starting symmetry, so a lower form with less would have been missed. Zero-point motion and the entropy of vibrations are left out.", "An element's sites are numbered in the order in which the structure lists them."], "values": {"replaces": "Ge", "heat_of_solution_from_its_element_eV": -0.36, "chemical_potential_of_the_replaced_atom_for_that_heat_from_its_element_eV": 0.0, "heat_of_solution_at_saturation_eV": 0.0, "change_of_volume_Å3_per_solute_atom": -2.9}, "structure": {"cell": {"a": 5.175, "b": 3.358, "c": 11.275, "beta": 90.07}, "sites": [["Ni", "2e", 0.0057, 0.25, 0.0925], ["Ni", "2e", 0.0125, 0.25, 0.592], ["Ni", "2e", 0.4964, 0.25, 0.6533], ["Ni", "2e", 0.5126, 0.25, 0.1521], ["Ge", "2e", 0.1838, 0.25, 0.2921], ["Si", "2e", 0.183, 0.25, 0.7939], ["Si", "2e", 0.6801, 0.25, 0.9586], ["Si", "2e", 0.6818, 0.25, 0.4604]], "relaxed_in": "r²SCAN", "starting_structure": "an ordered model of a disordered alloy, made by putting other elements into a structure from the Materials Project or the Crystallography Open Database and relaxing it with the learned potential PET-OMat"}, "ground_state": {"method": "r²SCAN", "program": "dft", "energy_above_hull_meV_per_atom": 23, "magnetic_order": "none"}, "notes_on_the_results": {"notes": ["Its heat of solution on Ge is −0.36 eV, counted from black P (space group Cmce; measured enthalpies usually start from red P or else from white P, which lies higher), so dissolving it gives off heat. That is for the growth of the host that favours the solute most, with a chemical potential, counted from the element at 0 K, of 0.00 eV for Ge, in equilibrium with solid Ni₂Si from the Materials Project and solid NiSi from the Materials Project. It would be −0.21 eV on Si3, −0.19 eV on Si1, −0.19 eV on Si2, 2.14 eV on Ni3, 2.26 eV on Ni4, 2.48 eV on Ni1 and 2.55 eV on Ni2, in the growth that favours each. At saturation the heat on Ge is 0.00 eV, with chemical potentials, counted from the elements at 0 K, of −0.35 eV for P and 0.00 eV for Ge, in equilibrium with elemental Ge, solid NiSi from the Materials Project and solid Ni₆Si₂P (structure by analogy). That heat depends on how stable solid Ni₆Si₂P really is, for which only a predicted structure was used. With little or no cost even then, it may dissolve far beyond the dilute limit, or form a compound that isn't listed. The host lies 23 meV per atom above its competing phases, which set the chemical potentials. Its own atoms' are on average that much higher, and one element's may be several times that, which would shift the heats.", "Relaxing moves the nearest atoms: 6 Ni by 0.09 Å inwards on average; 2 Si by under 0.01 Å on average. By the cell's stress and the host's bulk modulus, each atom of P would shrink the crystal by 2.9 Å³, or 23% of a mean atom's volume. No moment was put on the solute."]}, "run_times": {"this_property": ["Choice of a supercell: 2 s on 16 vCPUs (Intel Xeon).", "r²SCAN single point, 19 runs: from 26 s (16 atoms, 864 k-points) to 9.2 min (96 atoms, 144 k-points) on 16 vCPUs (AMD EPYC), summing to 1.7 h.", "r²SCAN relaxation in a fixed cell, 16 runs (96 atoms, 3×3×3 k-mesh): from 2.1 min (4 steps) to 4.8 min (7 steps) on 16 vCPUs (AMD EPYC), summing to 51 min.", "Together these used 40 vCPU-hours.", "Its runs, timed or not, include those on the perfect crystal, but not any shared ones behind its elements' energies and its competing phases."]}}